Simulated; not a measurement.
{"formula": "Na2TcCl2F4", "space_group": "C2/m", "property": "refractive index and optical absorption", "method": {"name": "r²SCAN by independent particles, moved to HSE06's gap, without excitons, local fields, phonons or spin–orbit coupling", "program": "dft", "known_error": "We have no test on magnets, and in our tests on 54 other crystals with direct gaps over 1.2 eV, it missed the refractive index measured below the gap by 3% on average."}, "notes": ["In a magnet one shift for all transitions is crude, and those within an ion's own shell, which colour many such crystals, are missing.", "The onsets share the error of HSE06's gap. In our one test on a magnet of a 4d or 5d metal HSE06's gap was about 2 eV wider than the measured one, and in 44 magnetic insulators of 3d metals it missed by 0.7 eV on average.", "Coordinates of k are in the reciprocal axes of the conventional cell.", "The remaining notes are on the crystal's structure and ground state.", "r²SCAN can choose the wrong magnetic order, or give one to a crystal that really has none."], "caution": "The crystal's structure or ground state is in some doubt; see the notes after the results.", "structure": {"cell": {"a": 10.491, "b": 6.989, "c": 5.884, "beta": 132.63}, "sites": [["Na", "4i", 0.3175, 0, 1.0223], ["Tc", "2a", 0, 0, 0], ["Cl", "4i", 0.2784, 0, 0.5005], ["F", "8j", 0.0872, 0.1891, 0.891]], "relaxed_in": "r²SCAN", "starting_structure": "a calculated one from the Alexandria database"}, "values": {"refractive_index_at_long_wavelengths": 1.66, "electronic_permittivity": 2.76, "refractive_index_at_589_nm": 1.7, "refractive_index_at_589_nm_by_polarisation": {"along b": 1.58, "at 23° from c": 1.61, "at 65° from a": 1.88}, "birefringence_at_long_wavelengths": 0.254, "birefringence_at_589_nm": 0.293, "abbe_number": 27, "onset_of_direct_absorption_at_1_per_μm_eV": 4.16, "onset_above_band_gap_eV": 0.86, "onset_of_direct_absorption_at_10_per_μm_eV": 5.14, "direct_absorption_at_589_nm_per_μm": 0, "efficiency_of_an_ideal_solar_cell_0.5_μm_thick_by_direct_absorption_percent": 0.0}, "ground_state": {"method": "r²SCAN", "program": "dft", "energy_above_hull_meV_per_atom": 47, "magnetic_order": "ferromagnetic", "kind_of_order_is_decided_in_this_method": false}, "notes_on_the_results": {"notes": ["Every transition is moved up by 1.12 eV, which makes the least direct gap 3.82 eV, as in HSE06. The band gap in HSE06 is 3.30 eV, and without a phonon or the flip of a spin nothing is absorbed between the two.", "The transition across r²SCAN's least direct gap, at the zone-boundary point k = (0, 0, 0.5), is forbidden or nearly so: its Kane energy 2|p|²/m is under 0.01 eV. The first transition at that point whose mean Kane energy is 1 eV or more lies 2.39 eV higher.", "Direct absorption that is under 1 per μm, but can still matter in a thick piece, begins at the least direct gap of 3.82 eV.", "Some polarisation reaches 1 per μm at 4.14 eV, and at 4.49 eV all of them do, a spread of 0.35 eV. The first polarisation lies at 61° from c and the last at 20° from a, 89° apart.", "Up to 11 eV, the mean ε₂, smoothed by 0.1 eV, has 6 peaks, of which the lowest in energy and the most prominent are 0.66 at 4.4 eV, 1.6 at 5.5 eV, 3.5 at 6.4 eV and 3.4 at 7.2 eV.", "The remaining notes are on the crystal's structure and ground state.", "The crystal's relaxation moved far from the starting structure.", "The magnetic order is undecided, since the lowest states are too close to rank with confidence.", "The gap depends on the order: in r²SCAN and on the same k-points, another state, with opposed spins and no net moment, has a gap that is 0.30 eV wider.", "Without a U, the gap in r²SCAN of a compound with moments on an open d shell can be several times too narrow."]}, "run_times": {"this_property": ["HSE06 single point with band energies (9 atoms, 48 k-points, bands at 5 k-points, spin-polarised): 26 s on 16 vCPUs (Intel Xeon).", "r²SCAN single point with independent-particle optics (9 atoms, 256 k-points, 77 bands, k·p interpolation between the k-points, spin-polarised): 33 s on 16 vCPUs (Intel Xeon).", "r²SCAN single point with independent-particle optics (9 atoms, 256 k-points, 1 k-point for the optics, 22 empty bands, spin-polarised): 31 s on 16 vCPUs (Intel Xeon).", "Together these used 24 vCPU-minutes."]}}